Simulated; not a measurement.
{"formula": "KLiBr2", "space_group": "Cmcm", "property": "effective masses", "method": {"name": "r²SCAN+rVV10 without spin–orbit coupling or phonons, as the bare bands' conductivity masses, averaged over each edge's carriers at 300 K", "program": "Our DFT code and BoltzTraP2 26.3.1", "known_error": "In our tests against HSE06 with spin–orbit coupling, r²SCAN's mean masses were 8% off for the electrons of 12 semiconductors and 13% off for the holes of nine, which were mostly too light."}, "notes": ["A carrier's mass is the harmonic mean over directions.", "The distance to the next band is the least at one k-point, among the states within 0.1 eV of the edge.", "The remaining notes are on the crystal's structure and ground state.", "The gap of a halide in r²SCAN+rVV10 is typically 25 to 35% too narrow, by our tests."], "values": {"electron_mass_mₑ": 0.39, "electron_density_of_states_mass_mₑ": 0.38, "effective_density_of_conduction_states_at_300_K_per_cm3": 5.9e+18, "conduction_bottom_at": "Γ", "distance_to_the_next_conduction_band_eV": 1.5, "hole_mass_mₑ": 1.4, "hole_masses_by_direction_mₑ": {"along c": 0.51, "along b": 8.8, "along a": 34}, "hole_density_of_states_mass_mₑ": 3.5, "effective_density_of_valence_states_at_300_K_per_cm3": 1.6e+20, "valence_top_at": "Γ", "distance_to_the_next_valence_band_eV": 0.1}, "structure": {"cell": {"a": 4.252, "b": 14.448, "c": 7.454}, "sites": [["K", "4c", 0, 0.3798, 0.25], ["Li", "4c", 0, 0.1151, 0.25], ["Br", "4a", 0, 0, 0], ["Br", "4c", 0, 0.7074, 0.25]], "relaxed_in": "r²SCAN+rVV10", "starting_structure": "a calculated one, made by putting other elements into a structure from the Materials Project or the Crystallography Open Database and relaxing it with the learned potential PET-OMat"}, "ground_state": {"method": "r²SCAN+rVV10", "program": "our DFT code", "energy_above_hull_meV_per_atom": 9, "magnetic_order": "none"}, "notes_on_the_results": {"notes": ["The remaining notes are on the crystal's structure and ground state.", "An estimate puts this formula's other structure higher. It rests on a stored DFT result in VASP's r²SCAN+rVV10, shifted by a fit to the scale of our DFT code's r²SCAN+rVV10. Only the shift depends on a structure that a learned potential relaxed."]}, "run_times": {"this_property": ["Our DFT code, r²SCAN+rVV10 single point with band energies, 2 runs (8 atoms, 48 k-points): 13 s (bands at 56 k-points) and 17 s (bands at 31 k-points) on 4 vCPUs (Intel Xeon).", "Our DFT code, r²SCAN+rVV10 single point with band energies, 4 runs (8 atoms, 48 k-points): from 7 s (bands at 203 k-points) to 12 s (bands at 320 k-points) on 16 vCPUs (Intel Xeon), summing to 34 s.", "BoltzTraP2, band interpolation and Boltzmann transport (8 atoms, 6 bands, 516 irreducible k-points): 17 s on 4 vCPUs (AMD EPYC).", "Together these used 12 vCPU-minutes."]}}